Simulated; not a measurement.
{"formula": "Al2GeS", "space_group": "I-42d", "property": "large polarons", "method": {"name": "r²SCAN, by Fröhlich's model and Feynman's solution of it, from the band masses, the Born charges and the vibrations at Γ", "program": "dft", "known_error": "In our tests on six simple semiconductors and halides, the electrons' coupling lay within 20% of the value that follows from measurements in five (listed by Devreese, arXiv:cond-mat/0004497) and was half of it in CuCl (whose measured phonon we took from memory), and holes, edges of d or f bands and compounds of Pb, Bi or Po weren't tested."}, "notes": ["Masses are in electron masses, at the polar phonons' energy from each band edge, and α is the Fröhlich coupling. The model leaves out short-range forces, which can trap a carrier whatever its α.", "Here k is in the reciprocal vectors of the cell that is given.", "The remaining notes are on the crystal's structure and ground state.", "The gap in r²SCAN is typically 20 to 30% too narrow, by our tests."], "caution": "Some of these results are doubtful; see the notes after them.", "structure": {"cell": {"a": 5.563, "c": 11.317}, "sites": [["Al", "8d", 0.2485, 0.25, 0.125], ["Ge", "4a", 0, 0, 0], ["S", "4b", 0, 0, 0.5]], "relaxed_in": "r²SCAN", "starting_structure": "a calculated one from the Alexandria database"}, "values": {"electron_frohlich_coupling": 0.327, "electron_polaron_binding_meV": 15, "electron_polaron_mass_m_e": 0.41, "hole_frohlich_coupling": 0.419, "hole_polaron_binding_meV": 20, "hole_polaron_mass_m_e": 0.63, "mean_longitudinal_polar_phonon_meV": 47}, "ground_state": {"method": "r²SCAN", "program": "dft", "energy_above_hull_meV_per_atom": 41, "magnetic_order": "none"}, "notes_on_the_results": {"notes": ["ε∞ is 8.90 and ε₀ is 12.2, and 1/ε∞ − 1/ε₀, as a mean over directions, is 0.0304. The longitudinal polar modes that screen most lie between 38 and 53 meV.", "Electrons, at a point near k = (0, 0, 0.92): the conductivity mass is 0.38, and α uses ⟨√m⟩² = 0.40. Summed over the polar modes, α is 0.33, and with a mean phonon of 47 meV the length √(ħ/2mω) is 14.3 Å. The polaron is bound by 15.5 meV, and its mass is 0.41.", "Holes, at a point near k = (0.34, 0.34, 0): the conductivity mass is 0.58, and α uses ⟨√m⟩² = 0.65. Summed over the polar modes, α is 0.42, and with a mean phonon of 47 meV the length √(ħ/2mω) is 11.1 Å. The polaron is bound by 19.9 meV, and its mass is 0.63. With the band's anisotropy, the coupling is taken to add to the polaron's mass as α = 0.48 would in a round band. By direction and band, the masses run from about 0.34 to 1.6 or more, so one mass stands for them only roughly. Another valley at a point near k = (0.32, 0, 0.47), 0.09 eV further from the gap, is left out.", "With so narrow a calculated gap, ε∞ and a light band's mass can be far off, and the polarons' values with them."]}, "run_times": {"this_property": ["r²SCAN DFPT Γ-point phonons, permittivity and Born charges with their ground state (8 atoms, 5×5×5 k-mesh, further k-points of its own for the field's response): 36 s on 4 vCPUs (AMD EPYC 9R45).", "r²SCAN single point with band energies, 7 runs (8 atoms, 75 k-points): from 7 s (bands at 1 k-point) to 16 s (bands at 92 k-points) on 4 vCPUs (AMD EPYC), summing to 68 s.", "Together these used 6.9 vCPU-minutes."]}}